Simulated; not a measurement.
{"formula": "ZrRh3", "space_group": "Pm-3m", "property": "relaxed structure and ground state", "method": {"name": "rev-vdW-DF2", "program": "VASP 6.6.1", "in_general": "The crystal is relaxed with density functional theory in VASP, a plane-wave PAW code, using rev-vdW-DF2, a nonlocal van der Waals functional, with spin. DFT starts from a learned potential's guess (PET-MAD or PET-OMat) where that lies near the starting structure, and from the starting structure too where the guess goes far. A few collinear magnetic orders are tried wherever a moment survives, and the relaxation keeps the starting symmetry unless such an order lowers it. All this is at 0 K, for perfectly ordered crystals, without zero-point energy, spin–orbit coupling or a Hubbard U. VASP gives the energies, forces and stresses, and our own optimiser moves the atoms and the cell, with the stress corrected for the finite cutoff."}, "values": {"volume_Å3_per_atom": 15.21, "density_g_per_cm3": 10.92, "formation_energy_eV_per_atom": -0.711, "band_gap_eV": 0.0, "magnetic_order": "none"}, "structure": {"cell": {"a": 3.933}, "sites": [["Zr", "1a", 0, 0, 0], ["Rh", "3c", 0, 0.5, 0.5]], "relaxed_in": "rev-vdW-DF2", "starting_structure": "a measured one from the Crystallography Open Database", "before_relaxation": {"space_group": "Pm-3m", "cell": {"a": 3.92}, "sites": [["Zr", "1a", 0, 0, 0], ["Rh", "3c", 0, 0.5, 0.5]]}}, "measured": ["Measured at an unlisted temperature: a = 3.920 Å (Institute of Physics Conference Series 37, 85, 1978; COD 1539035). The relaxed volume is 1.0% larger."], "notes_on_the_results": {"notes": ["Relaxed ZrRh₃: space group Pm-3m, 4 atoms in the primitive cell, 15.21 Å³ per atom, 10.92 g/cm³", "Neighbours: Zr has 12 Rh at 2.78 Å [cuboctahedron]. Rh has 4 Zr at 2.78 Å and 8 Rh at 2.78 Å [cuboctahedron]. The shortest Zr–Zr distance is 3.93 Å.", "Formation energy: −0.711 eV per atom, from hcp Zr (space group P6_3/mmc) and fcc Rh (space group Fm-3m).", "Magnetism: no moments. No lower state came from starting with parallel spins.", "Band gap (rev-vdW-DF2): none, so it is a metal. The density of states at the Fermi level, averaged over about 0.1 eV, is 0.88 per eV per atom."]}, "run_times": {"this_calculation": ["VASP, rev-vdW-DF2 single point, 3 runs (4 atoms, light settings): from 18 s (500 k-points) to 32 s (500 k-points, spin-polarised) on 16 vCPUs, summing to 69 s.", "The learned potential PET-OMat, finite-difference Hessian to precondition DFT's relaxation, 2 runs (4 atoms): 11 s each on 4 vCPUs (Intel Xeon).", "VASP, rev-vdW-DF2 relaxation, 2 runs (4 atoms, 3 steps): 49 s (500 k-points) and 82 s (2,048 k-points) on 16 vCPUs (AMD EPYC).", "VASP, rev-vdW-DF2 single point with band energies (4 atoms, 686 k-points, bands at 85 k-points): 54 s on 16 vCPUs (AMD EPYC).", "Together these used 69 vCPU-minutes."]}}